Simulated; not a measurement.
{"formula": "SrZnF4", "space_group": "I4_1/a", "property": "point defect", "of": {"defect": "F vacancy"}, "method": {"name": "HSE06 supercell at one k-point, with the atoms held where r²SCAN left them after a search in PBEsol, and corrected for its size", "program": "VASP 6.6.1, with our DFT code for the band gap and the permittivities, and pydefect 0.10.1 for the correction", "known_error": "Seven anion vacancies' levels were 0.5 eV from measured ones on average."}, "notes": ["Charges from +1 to −1 were calculated, in a supercell of 60 atoms whose images lie 10.4 Å apart. There, at one mean-value k-point, away from Γ, VASP relaxed five defect structures with PBEsol, and then, with r²SCAN, the best at each charge that the defect held. A relaxation stops, often at its first step in the second functional, once it is predicted to gain under 4 meV more in the first or 8 meV in the second, and that gain is counted. One that runs out of steps may have up to 50 meV left. The size correction (after Kumagai and Oba) uses a static permittivity of 8.0 to 11.6 by axis.", "The remaining notes are on the crystal's structure and ground state.", "The gap of a halide in r²SCAN is typically 25 to 35% too narrow, by our tests."], "caution": "Some of these results are doubtful; see the notes after them.", "structure": {"origin_choice": 2, "cell": {"a": 5.445, "c": 11.635}, "sites": [["Sr", "4a", 0, 0.25, 0.125], ["Zn", "4b", 0, 0.25, 0.625], ["F", "16f", 0.1638, -0.0036, 0.7103]], "relaxed_in": "r²SCAN", "starting_structure": "a measured one from the Crystallography Open Database"}, "values": {"host_band_gap_eV": 7.6, "stable_charges": [1, -1], "further_charges_may_be_stable": true, "transition_levels": [{"charges": "+1/-1", "above_valence_band_eV": 6.09, "below_conduction_band_eV": 1.51}]}, "ground_state": {"method": "r²SCAN", "program": "our DFT code", "energy_above_hull_meV_per_atom": 17, "magnetic_order": "none"}, "notes_on_the_results": {"notes": ["VASP then ran HSE06 on three of the defect's structures and on the perfect cell, with the atoms held. Those are the states that were stable in r²SCAN or might become so, and the hybrid hasn't tested any other charge. The valence-band top is the perfect cell's highest level, moved by r²SCAN's step from its k-point to the true top, and the gap of 7.6 eV is HSE06's by our DFT code.", "As the Fermi level rises through the gap, the defect's charge goes from +1 to −1. (+1/−1) lies 6.09 eV above the valence-band top and 1.51 eV below the conduction-band bottom. It takes more than one electron at once, but there the charge 0 lies 0.04 eV higher, so near that a negative U isn't shown.", "Counting from the valence-band top, the study from r²SCAN's energies, in the same gap, has (+1/−1) at 5.94 eV.", "At a charge of +1, its nearest Zn (at first 1.92 Å away) moves about 0.75 Å outwards. At a charge of −1, its nearest Zn (at first 1.92 Å away) moves about 0.55 Å inwards.", "HSE06 often makes so wide a gap too narrow, by a few tenths of an eV or, in the widest, by over 2 eV, so levels may lie further from one edge or both than is given, and one just inside the true gap may be missed.", "Another form of this crystal is 2 meV per atom lower, so this one may be unstable to a distortion that this supercell can't hold."]}, "run_times": {"this_property": ["Our DFT code, r²SCAN single point (12 atoms, 75 k-points): 8 s on 4 vCPUs (AMD EPYC).", "Our DFT code, HSE06 single point with band energies (12 atoms, 32 k-points, bands at 1 k-point): 25 s on 16 vCPUs (AMD EPYC).", "Our DFT code, r²SCAN single point with band energies (12 atoms, 128 k-points, bands at 4 k-points): 9 s on 4 vCPUs (AMD EPYC).", "Our DFT code, r²SCAN DFPT Γ-point phonons, permittivity and Born charges with their ground state (12 atoms, 75 k-points, further k-points of its own for the field's response): 16 s on 16 vCPUs (AMD EPYC).", "pydefect, finite-size charge corrections, 6 runs: 2 to 3 s each on 4 vCPUs (AMD EPYC), summing to 16 s.", "Its runs, timed or not, include those on the perfect crystal, and the semilocal search for the defect's structures."]}}